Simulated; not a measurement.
{"series": "Pt(CH3)3(Cp)* → Pt(CH2)(CH3)2(Cp)* + H* (Cp is cyclopentadienyl, C5H5) on PtSi(011)", "what_changes": "the layer that covers the face", "about": "These values are gathered from the members' own records, and the series may have further members that aren't given here. A pair of members is compared in the methods that have both. The methods disagree on it if two put it in opposite orders, each by more than any stated margin, and it's otherwise too close to tell if one is within that margin. Signs are counted likewise. A percentage is null where the mean size is within the margin. Agreement between methods doesn't show that they're right.", "quantities": [{"quantity": "the top above the free molecule, in eV", "methods_and_checks": ["Plane-wave PAW DFT. rev-vdW-DF2 made the structures and vibrations, from starts that learned potentials proposed, and r²SCAN+rVV10, optB88-vdW and RPBE are single points on those structures. optB88-vdW is close kin to rev-vdW-DF2, so their agreement shows little. RPBE has no dispersion, so it binds large fragments too weakly, to the slab and to each other. A star marks what is adsorbed. Energies are electronic, with no zero-point energy unless they say so. PET-MAD ran with D3 dispersion. A covered cell keeps its whole layer, and no barrier to getting through that is counted. Against 15 barriers of small molecules on Ru, Rh, Ir and NiAl, derived from measurements (three are those of functionals that match molecular beams, one of them RPBE), the mean absolute error was 0.41 eV (46% of the mean size) in rev-vdW-DF2, 0.50 (55%) in r²SCAN+rVV10, 0.35 (39%) in optB88-vdW and 0.16 (18%) in RPBE. On average rev-vdW-DF2 put the 7 from the gas 0.56 eV (77%) too low, the 5 splittings on the surface 0.29 eV (31%) too low and the 3 recombinations 0.28 eV (22%) too high. In rev-vdW-DF2, 29 differences between them of over 0.2 eV (0.87 on average) were 58% off, and 86% had the right sign. So rev-vdW-DF2 missed our pass mark (0.2 eV and 25%, with differences under 50% off and 85% right in sign). RPBE met it. Trends between faces are barely tested. No measured case had a halogen, a precursor or a large ligand, or was on Mo or a silicide. That check is of clean faces. Among spectators only two values were checked, water's binding among O on Ru and CO's barrier to burning among O on Rh (with 0.44 of a layer, against the measured 0.5), and the mean absolute error was 0.18 eV (20% of the mean size) in rev-vdW-DF2, 0.33 (37%) in r²SCAN+rVV10, 0.18 (21%) in optB88-vdW and 0.27 (30%) in RPBE. These are too few for a pass."], "members": [{"member": "none", "r²SCAN+rVV10": 0.09, "optB88-vdW": 0.28, "RPBE": 1.46}, {"member": "H*, 4 in the cell, or 2.5 a nm²", "note": "Its own record lists doubts.", "rev-vdW-DF2": 0.16, "r²SCAN+rVV10": -0.02, "optB88-vdW": 0.11, "RPBE": 1.43}, {"member": "CH3*, 6 in the cell, or 3.8 a nm²", "rev-vdW-DF2": 0.53, "r²SCAN+rVV10": 0.35, "optB88-vdW": 0.47, "RPBE": 1.98}, {"member": "N(CH3)2*, 6 in the cell, or 3.8 a nm²", "rev-vdW-DF2": 1.16, "r²SCAN+rVV10": 0.88, "optB88-vdW": 0.92, "RPBE": 2.51}, {"member": "Cl*, 9 in the cell, or 5.7 a nm²", "note": "Its own record lists doubts. ", "rev-vdW-DF2": 2.32, "r²SCAN+rVV10": 2.41, "optB88-vdW": 2.06, "RPBE": 4.17}, {"member": "I*, 9 in the cell, or 5.7 a nm²", "note": "Its own record lists doubts.", "rev-vdW-DF2": 1.92, "r²SCAN+rVV10": 1.99, "optB88-vdW": 1.85, "RPBE": 3.42}, {"member": "Si*, 25 in the cell, or 15.8 a nm²", "note": "Its own record lists doubts.", "rev-vdW-DF2": 1.16, "r²SCAN+rVV10": 1.27, "optB88-vdW": 0.99, "RPBE": 2.15}, {"member": "Pt*, 28 in the cell, or 17.7 a nm²", "note": "Its own record lists doubts.", "rev-vdW-DF2": -1.23, "r²SCAN+rVV10": -1.53, "optB88-vdW": -1.26, "RPBE": 0.57}]}]}